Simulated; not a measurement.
{"formula": "InN", "space_group": "P6_3mc", "property": "relaxed structure and ground state", "method": {"name": "optB86b-vdW", "program": "VASP 6.6.1", "in_general": "The crystal is relaxed with density functional theory in VASP, a plane-wave PAW code, using optB86b-vdW, a nonlocal van der Waals functional, with spin. DFT starts from a learned potential's guess (PET-MAD or PET-OMat) where that lies near the starting structure, and from the starting structure too where the guess goes far. A few collinear magnetic orders are tried wherever a moment survives, and the relaxation keeps the starting symmetry unless such an order lowers it. All this is at 0 K, for perfectly ordered crystals, without zero-point energy, spin–orbit coupling or a Hubbard U. VASP gives the energies, forces and stresses, and our own optimiser moves the atoms and the cell, with the stress corrected for the finite cutoff."}, "structure": {"cell": {"a": 3.556, "c": 5.753}, "sites": [["In", "2b", "1/3", "2/3", 0], ["N", "2b", "1/3", "2/3", 0.3785]], "relaxed_in": "optB86b-vdW", "starting_structure": "a measured one from the Crystallography Open Database", "before_relaxation": {"space_group": "P6_3mc", "cell": {"a": 3.533, "c": 5.693}, "sites": [["In", "2b", "1/3", "2/3", 0], ["N", "2b", "1/3", "2/3", 0.375]]}}, "values": {"volume_Å3_per_atom": 15.75, "density_g_per_cm3": 6.79, "formation_energy_eV_per_atom": -0.024, "band_gap_eV": 0.0, "magnetic_order": "none"}, "measured": ["Measured at an unlisted temperature: a = 3.533 Å and c = 5.693 Å (Juza and Hahn, Zeitschrift für anorganische und allgemeine Chemie, 1938; COD 1010169). Cells that old were often given in kX units, and so may be 0.2% too short. The relaxed volume is 2.4% larger. In the measured cell, the relaxed fractional coordinates put every atom within 0.01 Å of its measured place."], "notes_on_the_results": {"notes": ["Relaxed InN: space group P6_3mc, 4 atoms in the primitive cell, 15.75 Å³ per atom, 6.79 g/cm³", "Neighbours: In has 4 N (3 at 2.17 and 1 at 2.18 Å) [InN₄ tetrahedron]. N has 4 In (3 at 2.17 and 1 at 2.18 Å). The shortest In–In distance is 3.53 Å.", "Formation energy: −0.024 eV per atom, from tetragonal In (space group I4/mmm) and N₂ molecules.", "Magnetism: no moments survive from a start with parallel spins.", "Band gap (optB86b-vdW): none, or under 0.05 eV, as the valence and conduction bands touch or nearly do. The density of states at the Fermi level, averaged over about 0.1 eV, is under 0.02 per eV per atom."]}, "run_times": {"this_calculation": ["VASP, optB86b-vdW single point (4 atoms, 100 k-points, spin-polarised, light settings): 20 s on 16 vCPUs (AMD EPYC).", "The learned potential PET-OMat, finite-difference Hessian to precondition DFT's relaxation, 2 runs (4 atoms): 9 s each on 4 vCPUs (AMD EPYC).", "VASP, optB86b-vdW relaxation, 2 runs (4 atoms, 3 steps): 85 s (486 k-points) and 2.4 min (2,250 k-points) on 16 vCPUs (AMD EPYC).", "VASP, optB86b-vdW single point with band energies (4 atoms, 847 k-points, bands at 620 k-points): 78 s on 16 vCPUs (AMD EPYC).", "Together these used 88 vCPU-minutes."]}}